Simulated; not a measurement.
{"formula": "CaGe2O5", "space_group": "Pbam", "property": "point defect", "of": {"defect": "Li on Ca's site"}, "method": {"name": "r²SCAN supercell at one k-point, searched from several starting structures in PBEsol, corrected for its size, and set against HSE06's band edges", "program": "VASP 6.6.1, with our DFT code for the band edges and the permittivity, and pydefect 0.10.1 for the correction", "known_error": "Twenty-four acceptors' levels were 0.26 eV from measured ones on average, and mostly too deep, and localised holes were up to 0.8 eV too deep; formation energies were 0.5 eV off for Schottky and Frenkel pairs, nearly all in halides, and a like calculation of neutral oxygen vacancies was 0.8 eV off."}, "notes": ["Charges from +1 to −1 were calculated, in a supercell of 128 atoms whose images lie 11.4 Å apart. There, at one mean-value k-point, away from Γ, VASP relaxed eight defect structures with PBEsol, and then, with r²SCAN, the best at each charge that the defect held. A relaxation stops, often at its first step in the second functional, once it is predicted to gain under 4 meV more in the first or 8 meV in the second, and that gain is counted. One that runs out of steps may have up to 50 meV left. The size correction (after Kumagai and Oba) uses a static permittivity of 9.2 to 10.8 by axis.", "The remaining notes are on the crystal's structure and ground state.", "The measured crystal that matches it was made under high pressure, and may be only metastable at normal pressure.", "The gap in r²SCAN is typically 20 to 30% too narrow, by our tests."], "caution": "Some of these results are doubtful; see the notes after them.", "structure": {"cell": {"a": 7.314, "b": 8.294, "c": 5.722}, "sites": [["Ca", "4g", 0.1352, 0.3337, 0], ["Ge", "4e", 0, 0, 0.2466], ["Ge", "4h", 0.1086, 0.6458, 0.5], ["O", "4f", 0, 0.5, 0.2918], ["O", "4g", 0.1573, 0.0552, 0], ["O", "4h", 0.1567, 0.0719, 0.5], ["O", "8i", 0.1057, 0.7926, 0.2602]], "relaxed_in": "r²SCAN", "starting_structure": "a measured one from the Crystallography Open Database"}, "values": {"host_band_gap_eV": 4.88, "stable_charges": [0, -1], "further_charges_may_be_stable": true, "transition_levels": [{"charges": "0/-1", "above_valence_band_eV": 1.65, "below_conduction_band_eV": 3.23, "kind": "hole localised at the defect"}], "formation_energy_with_fermi_level_at_valence_band_top_eV": {"+1": 2.67, "0": 2.02, "-1": 3.66}, "formation_energy_with_fermi_level_in_mid_gap_eV": 1.22, "growth_for_these_energies": {"favours_the_defect": "most", "chemical_potentials_from_elements_at_0_K_eV": {"Li": -3.12, "Ca": -6.27}, "in_equilibrium_with": ["O₂ gas at 1000 K and 1 bar", "solid GeO₂ from the Materials Project", "solid Li₄Ge₅O₁₂ from the Materials Project"]}, "unpaired_electrons": {"0": 1, "-1": 0}, "capture_of_a_carrier": {"charge_before": 0, "captures": "electron", "zero_phonon_line_eV": 3.23, "relaxation_energy_eV": 1.24, "mean_phonon_energy_meV": 61, "huang_rhys_factor": 20.2, "classical_barrier_to_nonradiative_capture_eV": 0.8, "emission_peak_if_radiative_eV": 1.99, "emission_width_at_300_K_eV": 0.71}}, "ground_state": {"method": "r²SCAN", "program": "our DFT code", "energy_above_hull_meV_per_atom": 0, "magnetic_order": "none"}, "notes_on_the_results": {"notes": ["Aligned by the mean electrostatic potential, HSE06's valence-band top lies 0.79 eV below r²SCAN's, and its conduction-band bottom 0.33 eV above r²SCAN's, whose gap is 3.76 eV with the supercell's settings. Unless it is said below, a deep level stays put while those edges move, so its depth changes by that edge's shift.", "At the level (0/−1) the hole is localised on a single O (one with 1 Ca and 2 Ge neighbours). Its energy is taken from the orbital that it empties, in the distorted cell with that orbital filled, since r²SCAN would spread it out, and moves with the valence-band top from r²SCAN to HSE06. It isn't known whether the defect can turn positive, since no starting structure put a second hole into the first one's distortion.", "At a charge of −1, it has 6 O at 2.13 to 2.52 Å, where Ca had 8 O at 2.32 to 2.53 Å (of which 2 O are now 3.02 Å away), and lies 0.4 Å off the site. At a charge of 0 the defect has the localised hole. 78% of its orbital is on one O, with 7% on another O nearby. The first O's 2 bonds to Ge, of 1.81 to 1.86 Å, lengthen by between 0.09 and 0.13 Å, and its bond to Ca, of 2.34 Å, lengthens by 0.12 Å.", "At a charge of +1 it or the atoms near it can rearrange, but the best such structure that was found misses being stable by 0.66 eV where it comes nearest: it has 6 O at 1.98 to 2.27 Å, where Ca had 8 O at 2.32 to 2.53 Å (of which 2 O are now 2.58 to 3.26 Å away), and lies 0.5 Å off the site, and one O atom has moved 0.9 Å towards the defect's site.", "At a charge of 0 the defect can capture an electron from the conduction-band bottom, which frees 3.23 eV. The atoms then move, by 2.2 amu^½ Å in mass-weighted distance, and give 1.24 eV to phonons, so the emission peaks at 1.99 eV. Of that relaxation, 0.30 eV is the correction for the cell's size, mostly for the ions' polarisation beyond it. The motion and its forces are only those within the cell. By the forces that set off that motion, the phonons' mean energy is 61 meV, and so the Huang–Rhys factor is 20. That makes the band 0.65 eV wide at half its height in the cold, and 0.71 eV at 300 K. The two states' parabolas cross 0.80 eV up, which is the classical barrier to capture without light. Any error in HSE06's gap passes into these energies. Stiff modes rule the phonons' mean energy, so the Huang–Rhys factor is a lower bound. In our tests in GaN, this method's emission peaks were 0.15 to 0.9 eV too low.", "By this method a hole also traps itself in the perfect crystal, by 0.86 eV, so no more than the rest of its depth binds it to the defect.", "O₂ is taken as no richer than at 1000 K and 1 bar, and all else is at 0 K. With the Fermi level less than 1.21 eV below the conduction-band bottom its energy is below zero, so it would form until it had pushed the Fermi level back.", "Only the nearest neighbours are listed, so longer bonds may be left out. HSE06 often makes so wide a gap too narrow, by a few tenths of an eV or, in the widest, by over 2 eV, so levels may lie further from one edge or both than is given, and one just inside the true gap may be missed. The edges' error also passes into the formation energies of charged states, and of those with a shallow or localised carrier."]}, "run_times": {"this_property": ["Our DFT code, r²SCAN single point (32 atoms, 24 k-points): 15 s on 4 vCPUs (AMD EPYC).", "Our DFT code, HSE06 single point with band energies (32 atoms, 16 k-points, bands at 1 k-point): 75 s on 16 vCPUs (AMD EPYC).", "Our DFT code, r²SCAN single point with band energies (32 atoms, 60 k-points, bands at 4 k-points): 20 s on 4 vCPUs (AMD EPYC).", "Our DFT code, r²SCAN DFPT Γ-point phonons, permittivity and Born charges with their ground state (32 atoms, 24 k-points, further k-points of its own for the field's response): 90 s on 16 vCPUs (AMD EPYC).", "pydefect, finite-size charge corrections, 17 runs: 2 to 4 s each on 4 vCPUs, summing to 42 s.", "Its runs, timed or not, include those on the perfect crystal, and any on an element, but not those behind its hull of competing phases."]}}